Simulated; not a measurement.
{"formula": "Ag3(SO4)F", "space_group": "P-43m", "property": "refractive index and optical absorption", "method": {"name": "r²SCAN by independent particles, moved to HSE06's gap, without excitons, local fields, phonons or spin–orbit coupling", "program": "dft", "known_error": "In our tests on 54 crystals with direct gaps over 1.2 eV, it missed the refractive index measured below the gap by 3% on average, while Abbe numbers were about a quarter too high, and absorption near the edge was often only half the measured."}, "notes": ["The onsets share the error of HSE06's gap. In our tests on 80 compounds of Cu or Ag, HSE06 missed the measured gap by 0.35 eV on average, and was usually too narrow.", "The remaining notes are on the crystal's structure and ground state.", "r²SCAN puts Cu's and Ag's filled d levels too high, so such a compound's gap is typically 0.8 to 1.5 eV too narrow, and can close."], "values": {"refractive_index_at_long_wavelengths": 1.8, "electronic_permittivity": 3.23, "refractive_index_at_589_nm": 1.83, "abbe_number": 38, "onset_of_direct_absorption_at_1_per_μm_eV": 3.85, "onset_above_band_gap_eV": 1.26, "onset_of_direct_absorption_at_10_per_μm_eV": 6.13, "direct_absorption_at_589_nm_per_μm": 0, "efficiency_of_an_ideal_solar_cell_0.5_μm_thick_by_direct_absorption_percent": 0.1}, "structure": {"cell": {"a": 4.995}, "sites": [["Ag", "3c", 0, 0.5, 0.5], ["S", "1a", 0, 0, 0], ["O", "4e", 0.1717, 0.1717, 0.1717], ["F", "1b", 0.5, 0.5, 0.5]], "relaxed_in": "r²SCAN", "starting_structure": "a calculated one, made by putting other elements into a structure from the Materials Project or the Crystallography Open Database and relaxing it with the learned potential PET-OMat"}, "ground_state": {"method": "r²SCAN", "program": "dft", "energy_above_hull_meV_per_atom": 7, "magnetic_order": "none"}, "notes_on_the_results": {"notes": ["Every transition is moved up by 1.49 eV, which makes the least direct gap 3.77 eV, as in HSE06. The band gap in HSE06 is 2.58 eV, and without phonons nothing is absorbed between the two.", "The transition across r²SCAN's least direct gap, at Γ, is forbidden or nearly so: its Kane energy 2|p|²/m is under 0.01 eV. The first transition at that point whose mean Kane energy is 1 eV or more lies 2.33 eV higher.", "Up to 11 eV, the mean ε₂, smoothed, has a peak of 3.7 at 10.3 eV.", "Sunlight (AM1.5G) offers 5.2 mA/cm² above the band gap of 2.58 eV, of which a film 500 nm thick on a mirror, with no reflection at its front, absorbs 0.1 by direct transitions. With only the radiative loss of a perfect absorber with that gap, a film's efficiency would be 0.1%. With so indirect a gap a real film also absorbs with a phonon's help, as silicon does, and could be far more efficient."]}, "run_times": {"this_property": ["HSE06 single point (9 atoms, 128 k-points): 14 s on 16 vCPUs (AMD EPYC).", "r²SCAN single point with independent-particle optics, 2 runs (9 atoms, 128 k-points): 8 s (1 k-point for the optics, 14 empty bands) and 51 s (28 empty bands) on 4 vCPUs (AMD EPYC).", "Together these used 7.7 vCPU-minutes."]}}